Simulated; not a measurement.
{"formula": "FeThF6", "space_group": "I4/mmm", "property": "band gap", "method": {"name": "HSE06, without phonons or spin–orbit coupling, but for the values that name the coupling", "program": "dft", "known_error": "In our tests on 44 magnetic insulators of 3d metals, HSE06 missed the measured gap, mostly an edge of absorption, by 0.7 eV on average, and was usually too wide."}, "notes": ["The least direct gap is taken within one spin.", "Excitations within a partly filled d shell can absorb light far below this gap.", "That is with the moments along c, and is only an estimate, since a magnet's band edges may be other states in the two methods.", "Coordinates of k are in the reciprocal axes of the conventional cell.", "The remaining notes are on the crystal's structure and ground state.", "r²SCAN+U can choose the wrong magnetic order, or give one to a crystal that really has none."], "caution": "The crystal's structure or ground state is in some doubt; see the notes after the results.", "structure": {"cell": {"a": 6.113, "c": 8.552}, "sites": [["Fe", "2a", 0, 0, 0], ["Th", "2b", 0, 0, 0.5], ["F", "4e", 0, 0, 0.236], ["F", "8h", 0.2426, 0.2426, 0]], "relaxed_in": "r²SCAN+U (U = 2.5 eV on Fe)", "starting_structure": "a calculated one from the Alexandria database"}, "values": {"band_gap_eV": 3.84, "gap_type": "between opposite spins", "valence_top_at": "zone-boundary point k = (0.5, 0.5, 0)", "conduction_bottom_at": "Γ", "least_direct_gap_eV": 4.04, "least_direct_gap_at": "Γ", "band_gap_with_spin_orbit_eV": 3.84, "sizes_of_the_largest_moments_within_atomic_spheres_μB": {"Fe": 3.48}}, "ground_state": {"method": "r²SCAN+U", "program": "dft", "energy_above_hull_meV_per_atom": 104, "band_gap_eV": 3.36, "band_gap_with_spin_orbit_eV": 3.36, "magnetic_order": "ferromagnetic", "kind_of_order_is_decided_in_this_method": false}, "notes_on_the_results": {"notes": ["The valence top is in the minority spin, and the conduction bottom in the other.", "Spin–orbit coupling doesn't change the gap in r²SCAN+U on this structure, and so is taken not to change HSE06's.", "The remaining notes are on the crystal's structure and ground state.", "The magnetic order is undecided, since the lowest states are too close to rank with confidence.", "The gap depends on the order: in r²SCAN+U and on the same k-points, another state, with opposed spins and no net moment, has a gap that is 0.08 eV wider."]}, "run_times": {"this_property": ["HSE06 single point with band energies, 2 runs (8 atoms, 3×3×3 k-mesh, bands at 4 k-points, spin-polarised): 13 to 17 s each on 16 vCPUs (Intel Xeon).", "PBEsol+U single point, 2 runs (8 atoms, 16 k-points, spin-polarised): 6 to 7 s each on 4 vCPUs (Intel Xeon).", "PBEsol+U search for the lowest filling of the orbitals (8 atoms, 16 k-points, spin-polarised, light settings): 23 s on 4 vCPUs (Intel Xeon).", "Together these used 10 vCPU-minutes."]}}